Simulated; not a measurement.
{"formula": "SrCa2P2", "space_group": "P-3m1", "property": "self-trapping of a carrier as a small polaron", "of": {"carrier": "hole"}, "method": {"name": "r²SCAN+rVV10 supercell at one k-point, searched from several distortions in PBEsol, with the carrier's self-interaction avoided by taking its energy from an orbital of the distorted, neutral cell and its forces from a run with a twentieth of it, and corrected for the cell's size", "program": "VASP 6.6.1, with our DFT code for the permittivities, and pydefect 0.10.1 for the correction", "known_error": "In 34 cases in oxides and halides, of which only three were free holes, it agreed with measurement on whether a carrier traps itself."}, "notes": ["A starting distortion around a single atom was calculated for P and Ca, and for no other element.", "The remaining notes are on the crystal's structure and ground state.", "The gap in r²SCAN+rVV10 is typically 20 to 30% too narrow, by our tests."], "caution": "Some of these results are doubtful; see the notes after them.", "values": {"trapping_energy_eV": 0.0}, "structure": {"cell": {"a": 4.689, "c": 7.435}, "sites": [["Sr", "1a", 0, 0, 0], ["Ca", "2d", "1/3", "2/3", 0.3532], ["P", "2d", "1/3", "2/3", 0.7555]], "relaxed_in": "r²SCAN+rVV10", "starting_structure": "a calculated one from the Alexandria database"}, "ground_state": {"method": "r²SCAN+rVV10", "program": "our DFT code", "energy_above_hull_meV_per_atom": 0, "magnetic_order": "none"}, "notes_on_the_results": {"notes": ["The supercell has 50 atoms, and its images lie 11.0 Å apart. In that cell, at one mean-value k-point, away from Γ, VASP relaxed two starting distortions with PBEsol, in which none bound the hole, and then the likeliest of them with r²SCAN+rVV10. In r²SCAN+rVV10, at that k-point, the undistorted cell's highest filled orbital is 77% on P and 20% on Ca, counting only what lies within spheres about the atoms.", "No self-trapped hole was found. Held on a single P (one with 4 Ca and 3 Sr neighbours), it costs 0.03 eV more than a free hole at the valence-band top, and is on the verge of spreading out. So the trapping energy is given as 0, though that cost is within this method's error. A large polaron, wider than the cell, isn't ruled out."]}, "run_times": {"this_property": ["Our DFT code, r²SCAN single point, 2 runs (5 atoms): 5 s (75 k-points) and 7 s (320 k-points) on 4 vCPUs (AMD EPYC).", "Our DFT code, r²SCAN single point with band energies, 2 runs (5 atoms, 75 k-points): 5 s (bands at 21 k-points) and 9 s (bands at 68 k-points) on 4 vCPUs (AMD EPYC).", "Our DFT code, r²SCAN DFPT Γ-point phonons, permittivity and Born charges with their ground state (5 atoms, 144 k-points, further k-points of its own for the field's response): 12 s on 16 vCPUs (AMD EPYC).", "pydefect, finite-size charge corrections, 2 runs: 2 to 3 s each on 4 vCPUs (AMD EPYC)."]}}